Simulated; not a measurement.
{"formula": "AlAs", "space_group": "F-43m", "property": "a dopant's or impurity's charge states, levels and formation energy", "of": {"defect": "Ga on Al's site"}, "series": ["Guests on Al's site in AlAs (F-43m)", "Ga on Al's site in different crystals"], "results": {"r²SCAN": {"method": {"name": "r²SCAN supercell at one k-point, searched from several starting structures in PBEsol, corrected for its size, and set against HSE06's band edges, with the energies of the states that are stable or nearly so from a larger supercell of 128 atoms", "program": "VASP 6.6.1 for the supercells and the alignment of the band edges, and our DFT code for the host's permittivities, gap in HSE06 and competing phases, with our own scripts for the search, the relaxations and the size correction", "known_error": "As it's run here, against 16 measured levels of s and p elements on a site (12 in Si or Ge), this method was 0.09 eV off on average, or 7% of the gap (34% at worst), where guessing mid-gap is 31% off. That passed our mark. It gave no value for 2 more. The tests of the method as it's run here weren't blind: the calculation, and our rules for which values count, were refined after results on those cases had been seen, though nothing was fitted to them. Formation energies were checked only for 8 interstitial 3d metals in Si, and were 0.43 eV (16%) from measured ones on average, and mostly too low.", "formation_energies": "They are VASP's, all shifted by under 0.01 eV, which is our DFT code's difference from it on single points at a charge of 0, each with its own elements. That is because VASP's PAW files here are lighter."}, "values": {"host_band_gap_in_HSE06_eV": 2.09, "stable_charges": [0], "transition_levels": [], "formation_energy_with_fermi_level_at_valence_band_top_eV": {"0": 0.03}, "formation_energy_with_fermi_level_in_mid_gap_eV": 0.03, "growth_for_these_energies": {"favours_the_defect": "most", "chemical_potentials_from_elements_at_0_K_eV": {"Ga": 0.0, "Al": -0.35}, "in_equilibrium_with": ["solid GaAs from the Materials Project"]}}, "bader_charges": {"method": "Bader's partition of r²SCAN's density in our DFT code, on VASP's structures and spins, in units of e. They are usually much smaller than formal charges.", "by_the_cell's_charge": {"0": {"guest": 0.79, "atom_that_it_replaces": 2.11, "nearest_neighbours": [{"element": "As", "count": 4, "mean_charge": -1.78, "in_the_perfect_crystal": -2.11}]}}}, "second_code": {"method": "Our DFT code repeated the stable states in r²SCAN as single points on VASP's structures and spins, with its own PAW files and its own energies of the elements. It then searched each for a lower electronic state, with the spin free and the atoms held. The structures, the band edges, any change in a larger supercell and any hydrogen-like estimate are taken from the first calculation, so those aren't checked.", "formation_energy_from_the_elements_in_mid_gap": {"VASP_eV": 0.37, "dft_eV": 0.37, "difference_as_percent": 0.8}, "search_by_charge": {"0": "It found no state more than 0.05 eV lower."}}}, "HSE06": {"method": {"name": "HSE06 supercell at one k-point, with the atoms relaxed from where r²SCAN left them after a search in PBEsol, and corrected for its size, with r²SCAN's changes of energy in a larger supercell of 128 atoms", "program": "Our DFT code, after the semilocal runs in VASP 6.6.1, with our own scripts for the search, the relaxations and the size correction", "known_error": "As it's run here, against 18 measured levels of s and p elements on a site (13 in Si or Ge), this method was 0.08 eV off on average, or 9% of the gap (36% at worst), and mostly too high, where guessing mid-gap is 32% off. That passed our mark. The tests of the method as it's run here weren't blind: the calculation, and our rules for which values count, were refined after results on those cases had been seen, though nothing was fitted to them."}, "values": {"host_band_gap_eV": 2.09, "stable_charges": [0], "transition_levels": []}}, "DD-RSH-CAM": {"method": {"name": "DD-RSH-CAM supercell at one k-point, with the atoms relaxed from where r²SCAN left them after a search in PBEsol, and corrected for its size, with r²SCAN's changes of energy in a larger supercell of 128 atoms", "program": "Our DFT code, after the semilocal runs in VASP 6.6.1, with our own scripts for the search, the relaxations and the size correction", "known_error": "As it's run here, against 16 measured levels of s and p elements on a site (13 in Si or Ge), this method was 0.10 eV off on average, or 10% of the gap (42% at worst), and mostly too high, where guessing mid-gap is 31% off. That passed our mark. It gave no value for 2 more. The tests of the method as it's run here weren't blind: the calculation, and our rules for which values count, were refined after results on those cases had been seen, though nothing was fitted to them."}, "values": {"host_band_gap_eV": 2.23, "stable_charges": [0], "transition_levels": []}}}, "agreement": "The functionals r²SCAN, HSE06 and DD-RSH-CAM agree that this defect stays neutral, with no donor or acceptor level. These results aren't independent: the hybrids start from r²SCAN's structures and spins, or from each other's, and try no other charge, and r²SCAN takes HSE06's band edges.", "formation_energy_from_the_elements_in_mid_gap": {"about": "The guest comes from its element at 0 K, and any atom that it replaces returns to its own, so no compound limits their chemical potentials. The Fermi level is in the middle of HSE06's gap, and each method has its own lowest charge there. The elements have r²SCAN's structures and magnetic orders in each method, but for weak moments and moves worth under 0.05 eV, and any change that r²SCAN found in a larger supercell is added in each. Unless it's noted otherwise, the r²SCAN and rev-vdW-DF2 values are VASP's, shifted by our DFT code's difference from it on single points in r²SCAN. The HSE06 value comes from the same code and supercells as its levels, with no dispersion forces. The rev-vdW-DF2 value comes from single points in VASP on r²SCAN's structures and spins, at each charge within 0.5 eV of the lowest in r²SCAN. HSE06's and rev-vdW-DF2's formation energies haven't been checked against measurements.", "r²SCAN": {"program": "VASP, shifted towards our DFT code", "charge": 0, "energy_eV": 0.37}, "HSE06": {"program": "our DFT code", "charge": 0, "energy_eV": 0.34, "by_charge_with_fermi_level_at_valence_band_top_eV": {"0": 0.34}}, "rev-vdW-DF2": {"program": "VASP, shifted towards our DFT code", "charge": 0, "energy_eV": 0.39}, "agreement": {"on_the_sign": "they agree", "spread_eV": 0.05, "spread_as_percent_of_the_mean_size": 14}}, "explaining_quantities": {"about": "These are for the first supercell, and the charges that came out stable, except those whose energy is only an estimate. Each functional relaxes from the last one's structure, and stops once it's predicted to gain under 8 meV more (16 in r²SCAN, after its first step), so distances may be a few hundredths of an Å off its own minimum, or still the last one's. One k-point can split bonds that should be equal, by as much as 6% for a soft centre in a narrow gap, and so a splitting of that size doesn't show a real distortion. A guest's move off its site may be false too. Orbitals are Kohn–Sham ones at the supercell's one k-point, which misses the band edges, and count from that functional's own valence-band top with no correction for the cell's charge, so they aren't transition levels. The nearest atoms needn't all be bonded.", "host_band_edges_on_r²SCAN's_structure_with_the_mean_potentials_aligned": {"r²SCAN": {"valence_band_top_eV": 0.0, "conduction_band_bottom_eV": 1.81}, "HSE06": {"valence_band_top_eV": -0.24, "conduction_band_bottom_eV": 1.85}}, "host_static_permittivity_in_r²SCAN_principal_values": [10.2, 10.2, 10.2], "r²SCAN": {"moments_and_shares": "within VASP's atomic spheres", "nearest_atoms_of_the_replaced_atom_Å": {"As": [2.46, 2.46, 2.46, 2.46]}, "by_charge": {"0": {"no_atom_moved_in_this_functional": true, "nearest_atoms_Å": {"As": [2.46, 2.46, 2.46, 2.46]}, "guest_off_its_site_Å": 0.02, "largest_move_of_a_host_atom_Å": 0.02, "the_cell's_moment_μB": 0, "highest_filled_orbital": {"eV": -0.05, "percent_on_the_guest": 1}, "lowest_empty_orbital": {"eV": 2.36, "percent_on_the_guest": 7}}}}, "HSE06": {"moments_and_shares": "Hirshfeld's and Voronoi's, in our DFT code", "nearest_atoms_of_the_replaced_atom_Å": {"As": [2.46, 2.46, 2.46, 2.46]}, "by_charge": {"0": {"no_atom_moved_in_this_functional": true, "nearest_atoms_Å": {"As": [2.46, 2.46, 2.46, 2.46]}, "guest_off_its_site_Å": 0.02, "largest_move_of_a_host_atom_Å": 0.02, "the_cell's_moment_μB": 0, "highest_filled_orbital": {"eV": -0.1, "percent_on_the_guest": 1}, "lowest_empty_orbital": {"eV": 2.67, "percent_on_the_guest": 2}}}}, "DD-RSH-CAM": {"moments_and_shares": "Hirshfeld's and Voronoi's, in our DFT code", "nearest_atoms_of_the_replaced_atom_Å": {"As": [2.46, 2.46, 2.46, 2.46]}, "by_charge": {"0": {"no_atom_moved_in_this_functional": true, "nearest_atoms_Å": {"As": [2.46, 2.46, 2.46, 2.46]}, "guest_off_its_site_Å": 0.02, "largest_move_of_a_host_atom_Å": 0.02, "the_cell's_moment_μB": 0, "highest_filled_orbital": {"eV": -0.11, "percent_on_the_guest": 1}, "lowest_empty_orbital": {"eV": 2.8, "percent_on_the_guest": 2}}}}}, "structure": {"host": {"relaxed_in": "r²SCAN", "relaxed_by": "our DFT code", "cell": {"a": 5.679}, "sites": [["Al", "4a", 0, 0, 0], ["As", "4c", 0.25, 0.25, 0.25]], "starting_structure": "a measured one from the Crystallography Open Database"}, "defect_in_r²SCAN": {"supercell_vectors_Å": [[-8.518, 0.0, 8.518], [0.0, 8.518, 8.518], [-8.518, 8.518, 0.0]], "the_16_nearest_atoms_from_the_guest_by_charge_Å": {"0": [["As", -1.43, 1.41, -1.43], ["As", 1.43, 1.41, 1.43], ["As", 1.42, -1.44, -1.41], ["As", -1.41, -1.44, 1.42], ["Al", 0.0, 2.82, -2.84], ["Al", 2.84, 2.82, 0.0], ["Al", 0.0, 2.82, 2.85], ["Al", -2.84, 2.82, 0.0], ["Al", -2.83, -0.02, 2.84], ["Al", 2.84, -0.02, -2.84], ["Al", -2.84, -0.02, -2.84], ["Al", 2.84, -0.03, 2.84], ["Al", 0.0, -2.86, -2.83], ["Al", -2.83, -2.86, 0.0], ["Al", 2.84, -2.86, 0.0], ["Al", 0.01, -2.86, 2.84]]}}}, "notes": {"on all the methods": ["Charges from +2 to −2 were calculated, in a supercell of 54 atoms whose images lie 12.0 Å apart. There, at one mean-value k-point, away from Γ, VASP relaxed 20 defect structures with PBEsol, and then, with r²SCAN, the best at each charge that the defect held. A relaxation stops, often at its first step in the second functional, once it is predicted to gain under 4 meV more in the first or 8 meV in the second (16 after its first step), and that gain is counted. One that runs out of steps may have up to 50 meV left. The size correction (after Kumagai and Oba) uses a static permittivity of 10.3. Of the structures in PBEsol, 4 began from random distortions, at a charge of 0. Where PBEsol left other forms near the best there, the lowest few were relaxed in r²SCAN too. Last, one in PBEsol began from the best structure of a nearby charge. That stage found no clearly lower state that is counted.", "At a charge of 0, it has 4 As at 2.46 Å, where Al had 4 As at 2.46 Å.", "An electron that might trap itself beside it wasn't sought.", "Only the nearest neighbours are listed, so longer bonds may be left out.", "Every value leaves out spin–orbit coupling, which in r²SCAN narrows the host's gap by 0.09 eV (5%).", "The host was relaxed with its symmetry kept. On a coarser k-mesh that both codes took, VASP's gap with the supercell's PAW files differs from our DFT code's in HSE06 by +0.011 eV (+0.5%), and in DD-RSH-CAM by +0.055 eV (+2.5%). The conduction-band bottom is set by our DFT code's gap, so depths below it from VASP's cells would change by as much against VASP's own.", "DD-RSH-CAM's share of exact exchange comes from the electronic permittivity in r²SCAN, and wasn't made self-consistent. Fitted to the screening in the random-phase approximation on r²SCAN's bands, its inverse range is 1.19 Å⁻¹.", "The search can still miss a lower structure. In 91 settled defects of a random sample, twelve further random starting structures at each charge that they held lowered the least energy at some Fermi level by over 0.1 eV in 11, in r²SCAN's first supercell. The median of those falls was 0.4 eV (17% of the gap), and the largest 1.9 eV. Counting unstable charges too, 27 of 424 states fell by over 0.1 eV. This record's values include no such further random structures.", "To scale any error here, 0.1 eV is 4.8% of this crystal's gap in HSE06. The tests and other runs of ours that the methods' notes cite mostly used earlier builds of the programs."], "on r²SCAN": ["Aligned by the mean electrostatic potential, HSE06's valence-band top lies 0.24 eV below r²SCAN's, and its conduction-band bottom 0.05 eV above r²SCAN's, whose gap is 1.81 eV with the supercell's settings. Unless it is said below, a deep level stays put while those edges move, so its depth changes by that edge's shift.", "With r²SCAN, VASP also relaxed the states that are stable or nearly so in a larger supercell, of 128 atoms whose images lie 16.1 Å apart, and corrected them likewise. That changed their energies by 0.00 eV at 0. The results include those changes, while the structures are the first cell's. Any other charge takes the change of the nearest one that was repeated. Counting from the valence-band top, the first cell alone gave no level in the gap.", "The defect is neutral at every Fermi level, with no level in the gap.", "With the Fermi level at the valence-band top, the formation energy is 5.93 eV at a charge of −2. By these runs that charge is never stable, and in a larger cell the defect may not keep it.", "The chemical potentials rest on energies at 0 K in r²SCAN, by our DFT code, of the elements, the host and any competing phases, each relaxed within its symmetry and searched for lower magnetic states in small cells. Those phases were picked from lists of known and predicted crystals by earlier calculations and learned potentials' estimates, so one may have been missed. Unmeasured cells that seem to be only the host with a little of the guest weren't counted.", "The formation energy depends only on the difference between the two chemical potentials, and other pairs may give the same."], "on HSE06": ["Our DFT code then relaxed the perfect cell and two of the defect's structures in HSE06, on the same lattice. The perfect cell's atoms hardly moved. The valence-band top is the perfect cell's highest level, moved by HSE06's step from its k-point to the true top, and the gap of 2.1 eV is HSE06's by our DFT code.", "At each structure's end our DFT code searched for a lower electronic state, with the net spin free. The atoms were held in that search, so it can miss a state that is lower only once they have moved. For the states that count it found none more than 0.03 eV lower.", "With r²SCAN, VASP also relaxed the states that are stable or nearly so in a larger supercell, of 128 atoms whose images lie 16.1 Å apart, and corrected them likewise. That changed their energies by 0.00 eV at 0. HSE06 wasn't run in that cell, and its energies at those charges are given the same changes. Any other charge takes the change of the nearest one that was repeated.", "The defect is neutral at every Fermi level, with no level found in the gap. No positive state was found to be stable in the gap. No negative state was found to be stable in the gap.", "Counting from the valence-band top, the study from r²SCAN's energies, in the same gap, has no level in the gap.", "The defect's own relaxation in HSE06 gained 0.00 eV at 0 and 0.22 eV at −2."], "on DD-RSH-CAM": ["Our DFT code then relaxed the perfect cell and two of the defect's structures in DD-RSH-CAM, on the same lattice. The perfect cell's atoms hardly moved. The valence-band top is the perfect cell's highest level, moved by DD-RSH-CAM's step from its k-point to the true top, and the gap of 2.2 eV is DD-RSH-CAM's by our DFT code. DD-RSH-CAM's share of exact exchange falls from 100% at short range to 12% at long range, which is the inverse of the crystal's electronic permittivity, and is half way between at 0.4 Å.", "At each structure's end our DFT code searched for a lower electronic state, with the net spin free. The atoms were held in that search, so it can miss a state that is lower only once they have moved. For the states that count it found none more than 0.03 eV lower.", "With r²SCAN, VASP also relaxed the states that are stable or nearly so in a larger supercell, of 128 atoms whose images lie 16.1 Å apart, and corrected them likewise. That changed their energies by 0.00 eV at 0. DD-RSH-CAM wasn't run in that cell, and its energies at those charges are given the same changes. Any other charge takes the change of the nearest one that was repeated.", "The defect is neutral at every Fermi level, with no level found in the gap. No positive state was found to be stable in the gap. No negative state was found to be stable in the gap.", "Counting from the valence-band top, the study from r²SCAN's energies, in HSE06's gap of 2.1 eV, has no level in the gap.", "The defect's own relaxation in DD-RSH-CAM gained 0.00 eV at 0 and 0.16 eV at −2."]}, "run_times": ["HSE06 single point, with a search for lower states, in our DFT code (54 atoms): 133 s on 8 vCPUs (AMD EPYC).", "HSE06 relaxation, with a search for lower states, in our DFT code, 3 runs (54 atoms): 56 to 236 s each on 8 vCPUs (AMD EPYC, Intel Xeon).", "HSE06 band edges of the host in our DFT code (2 atoms): 4 s on 16 vCPUs (AMD EPYC).", "DD-RSH-CAM single point, with a search for lower states, in our DFT code (54 atoms): 137 s on 8 vCPUs (AMD EPYC).", "DD-RSH-CAM relaxation, with a search for lower states, in our DFT code, 3 runs (54 atoms): 70 to 401 s each on 8 vCPUs (AMD EPYC, Intel Xeon).", "DD-RSH-CAM band edges of the host in our DFT code (2 atoms): 8 s on 16 vCPUs (AMD EPYC).", "HSE06 single point of a reference in our DFT code, 2 runs (1 to 4 atoms): 11 to 23 s each on 8 vCPUs (AMD EPYC).", "r²SCAN single point, with a search for lower states, in our DFT code, 2 runs (54 atoms): 31 to 99 s each on 8 vCPUs (AMD EPYC, Intel Xeon).", "r²SCAN single point of a reference in our DFT code, 2 runs (1 to 4 atoms): 2 to 4 s each on 8 vCPUs (AMD EPYC)."]}